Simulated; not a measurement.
{"formula": "Co2Ti3V(PO4)6", "space_group": "P1", "property": "magnetic ground state among collinear orders", "method": {"name": "r²SCAN+U (U = 2.3 eV on Co, 1.4 eV on Ti and 1 eV on V)", "program": "dft", "known_error": "On oxides and halides with a U in our tests, it told rightly whether a magnet has a net moment or is an antiferromagnet in 158 of 184, missed measured ordered moments by 0.3 μB on average, and gave an order to 10 of 11 that really have none. Its competing phases and elements may have used any of our builds. Put on one zero, their energies agreed within 0.13 meV per atom in nine of ten, but about one magnetic run in fifty ended in another state."}, "notes": ["The moments are spins alone, and a site's is that within a sphere whose radius is about 0.4 of its atom's shortest bond.", "A label such as Co1 counts that element's sites, in the structure's order.", "In our tests on oxides, the gap in r²SCAN with a U missed measured ones by 0.5 eV on average, and was about as often too wide as too narrow.", "With a U, an order of the d orbitals can distort a crystal far more than it really does."], "caution": "Some of these results are doubtful; see the notes after them.", "structure": {"cell": {"a": 8.436, "b": 8.448, "c": 8.477, "alpha": 60.92, "beta": 61.1, "gamma": 61.12}, "sites": [["Co", "1a", 0, 0, 0], ["Co", "1a", 0.4959, 0.4966, 0.4921], ["Ti", "1a", 0.1346, 0.1345, 0.1337], ["Ti", "1a", 0.3496, 0.3505, 0.3478], ["Ti", "1a", 0.8521, 0.853, 0.8514], ["V", "1a", 0.6376, 0.634, 0.6343], ["P", "1a", 0.0391, 0.4568, 0.7364], ["P", "1a", 0.2419, 0.9492, 0.5379], ["P", "1a", 0.4556, 0.7385, 0.0371], ["P", "1a", 0.5393, 0.2421, 0.9489], ["P", "1a", 0.7373, 0.0386, 0.4554], ["P", "1a", 0.9488, 0.5383, 0.2396], ["O", "1a", 0.0552, 0.2617, 0.8965], ["O", "1a", 0.0833, 0.938, 0.7346], ["O", "1a", 0.1126, 0.4906, 0.3064], ["O", "1a", 0.1707, 0.9939, 0.3835], ["O", "1a", 0.236, 0.4447, 0.5761], ["O", "1a", 0.2601, 0.8984, 0.0561], ["O", "1a", 0.3084, 0.1129, 0.4909], ["O", "1a", 0.3847, 0.1716, 0.9913], ["O", "1a", 0.4027, 0.7545, 0.5514], ["O", "1a", 0.4421, 0.5775, 0.2344], ["O", "1a", 0.492, 0.3071, 0.1127], ["O", "1a", 0.4973, 0.6717, 0.883], ["O", "1a", 0.5533, 0.4037, 0.7547], ["O", "1a", 0.5777, 0.2364, 0.4414], ["O", "1a", 0.6172, 0.8048, 0.9958], ["O", "1a", 0.6697, 0.8836, 0.4957], ["O", "1a", 0.7368, 0.0838, 0.9369], ["O", "1a", 0.7545, 0.5505, 0.3996], ["O", "1a", 0.8033, 0.9954, 0.617], ["O", "1a", 0.8854, 0.4982, 0.6661], ["O", "1a", 0.8976, 0.0558, 0.261], ["O", "1a", 0.9384, 0.7362, 0.0815], ["O", "1a", 0.9935, 0.3848, 0.1673], ["O", "1a", 0.995, 0.6185, 0.8026]], "relaxed_in": "r²SCAN+U (U = 2.3 eV on Co, 1.4 eV on Ti and 1 eV on V)", "starting_structure": "a calculated one from the Materials Project"}, "values": {"magnetic_order": "ferrimagnetic", "kind_of_order_is_decided_in_this_method": false, "net_moment_μB_per_formula_unit": 3.0, "magnetisation_T": 0.08, "site_moments_μB": {"Co1": -2.5, "Co2": 2.68, "Ti1": 0.5, "Ti2": 0.03, "V": 1.5}, "list_of_orders": [{"order": "the ground state's order (spins opposed in none of the Co2–V pairs at 2.88 Å, all of the Co1–V pairs at 4.99 Å, all at 5.02 Å and all of the Co1–Co2 pairs at 5.95 Å)", "energy_meV_per_magnetic_atom": -0.3}, {"order": "spins opposed in none of the Co2–V pairs at 2.88 Å, half of the Co1–V pairs at 4.99 Å, all at 5.02 Å and all of the Co1–Co2 pairs at 5.95 Å", "energy_meV_per_magnetic_atom": -0.3}, {"order": "spins opposed in none of the Co2–V pairs at 2.88 Å, all of the Co1–V pairs at 4.99 Å, all at 5.02 Å and none of the Co1–Co2 pairs at 5.95 Å", "energy_meV_per_magnetic_atom": -0.2}, {"order": "parallel spins on Co1, Co2 and V with Ti1 opposed", "energy_meV_per_magnetic_atom": 0}, {"order": "spins opposed in all of the Co2–V pairs at 2.88 Å, all of the Co1–V pairs at 4.99 Å, none at 5.02 Å and all of the Co1–Co2 pairs at 5.95 Å", "energy_meV_per_magnetic_atom": 0.7}, {"order": "Co opposed to V (spins opposed in all of the Co2–V pairs at 2.88 Å, all of the Co1–V pairs at 4.99 Å, all at 5.02 Å and none of the Co1–Co2 pairs at 5.95 Å)", "energy_meV_per_magnetic_atom": 0.8}]}, "ground_state": {"method": "r²SCAN+U", "program": "dft", "energy_above_hull_meV_per_atom": 16}, "notes_on_the_results": {"notes": ["By their coarse meshes of k-points, the list's energies can be several meV off.", "The crystal's structure is within 0.1 Å of space group R3.", "The crystal's relaxation began in space group R3 with 36 atoms in the primitive cell, and didn't keep that symmetry.", "The lowest calculated mixture of competing phases rests on the fitted energy of Co, with which that metal's compounds are usually off by 0.1 eV for each of its atoms, and seldom by over 0.3. Alloys and other metal-rich compounds of Co are left out in r²SCAN+U, and one of them might lower the mixture.", "The magnetic order is undecided, since the lowest states are too close to rank with confidence. One of them has opposed spins and no net moment, and the values are for another. Spins are opposed in all of the Co1–Ti1 pairs at 2.76 Å and in none of the Co2–V pairs at 2.88 Å.", "This is the lowest state found from 34 collinear starts. The list's distances and energies, per magnetic atom, are from rougher runs with fewer k-points, on the structure relaxed from parallel spins. With the full k-points, and relaxed only where that promised a gain, this state lies 0.3 meV per magnetic atom below the state whose large Co and V spins are parallel. Relaxing this order promised next to no gain, so its structure is the one to which the parallel start relaxed. The list leaves out further states, from −0.2 up. The atoms that count as magnetic here are all of the Co, 1/3 of the Ti and all of the V.", "The electrons with a U may settle in several states, and this is the lowest that a search found in this cell. The orbitals with a U have less symmetry than the starting structure, and the atoms were free to follow. A run that starts from free atoms' orbitals, with high parallel spins, ends instead in a metal. That lies 38 meV per atom above the lowest state that a search of the orbitals finds, with both on a starting guess that a learned potential had relaxed and DFT hadn't."]}}